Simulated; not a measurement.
{"formula": "La3Rh7Ge2", "space_group": "R-3m", "property": "Bader charges", "method": {"name": "r²SCAN, with Bader's analysis of the density", "program": "our DFT code", "known_error": "In our tests on over 100 crystals, our DFT code's and VASP's mean charges of an element differed by 0.01 e in the median, and by about 0.3 e at most, in perchlorates, where our DFT code's match a calculation with all the electrons."}, "notes": ["Sites are numbered by element in the order of the structure's list, and are given only where an element's atoms differ by 0.05 e or more.", "A Bader charge is not an oxidation state: in a salt it's usually smaller, and in an alloy it also counts how the atoms share the space.", "Our own script averages the atoms' charges, and gives any maximum of the density on a bond between two like atoms of a non-metal or metalloid to those atoms.", "Electrons between the atoms, as in an electride, count as an atom's unless the density has a maximum there."], "structure": {"cell": {"a": 5.57, "c": 24.407}, "sites": [["La", "3a", 0, 0, 0], ["La", "6c", 0, 0, 0.1411], ["Rh", "3b", 0, 0, 0.5], ["Rh", "18h", 0.1648, 0.8352, 0.4102], ["Ge", "6c", 0, 0, 0.3328]], "relaxed_in": "r²SCAN", "starting_structure": "a calculated one from the Alexandria database"}, "values": {"mean_charges_e": {"La": 1.45, "Rh": -0.69, "Ge": 0.23}, "charges_of_unlike_sites_e": {"La1": 1.55, "La2": 1.4, "Rh1": -0.64, "Rh2": -0.69}, "mean_basin_volumes_Å3": {"La": 20.4, "Rh": 18.6, "Ge": 13.5}}, "ground_state": {"method": "r²SCAN", "program": "our DFT code", "energy_above_hull_meV_per_atom": 42, "magnetic_order": "none"}, "run_times": {"this_property": ["Our DFT code, r²SCAN single point with Bader charges (12 atoms, 450 k-points): 30 s on 4 vCPUs (AMD EPYC)."]}}